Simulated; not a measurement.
{"formula": "K3AgF4", "space_group": "I4/mmm", "property": "refractive index and optical absorption", "method": {"name": "r²SCAN by independent particles, moved to HSE06's gap, without excitons, local fields, phonons or spin–orbit coupling", "program": "dft", "known_error": "In our tests on 54 crystals with direct gaps over 1.2 eV, it missed the refractive index measured below the gap by 3% on average, while Abbe numbers were about a quarter too high, and absorption near the edge was often only half the measured."}, "notes": ["The onsets rest on HSE06's gap, which is too narrow in such halides, and leave out excitons, which lower a real edge and so take back part of that error. In our tests on five, that gap lay from 1.5 eV under the measured edge of absorption to 0.3 above it.", "The remaining notes are on the crystal's structure and ground state.", "r²SCAN puts Cu's and Ag's filled d levels too high, so such a compound's gap is typically 1 to 2 eV too narrow, and can close."], "structure": {"cell": {"a": 5.236, "c": 10.306}, "sites": [["K", "2a", 0, 0, 0], ["K", "4d", 0, 0.5, 0.25], ["Ag", "2b", 0, 0, 0.5], ["F", "4c", 0, 0.5, 0], ["F", "4e", 0, 0, 0.268]], "relaxed_in": "r²SCAN", "starting_structure": "a calculated one from the Alexandria database"}, "values": {"refractive_index_at_long_wavelengths": 1.49, "electronic_permittivity": 2.21, "refractive_index_at_589_nm": 1.5, "refractive_index_at_589_nm_by_polarisation": {"across c": 1.5, "along c": 1.49}, "birefringence_at_long_wavelengths": 0.012, "birefringence_at_589_nm": 0.014, "abbe_number": 61, "onset_of_direct_absorption_at_1_per_μm_eV": 5.18, "onset_above_band_gap_eV": 0.8, "onset_of_direct_absorption_at_10_per_μm_eV": 6.7, "direct_absorption_at_589_nm_per_μm": 0, "efficiency_of_an_ideal_solar_cell_0.5_μm_thick_by_direct_absorption_percent": 0.0}, "ground_state": {"method": "r²SCAN", "program": "dft", "energy_above_hull_meV_per_atom": 23, "magnetic_order": "none"}, "notes_on_the_results": {"notes": ["Every transition is moved up by 1.50 eV, which makes the least direct gap 4.97 eV, as in HSE06. The band gap in HSE06 is 4.38 eV, and without phonons nothing is absorbed between the two.", "The transition across r²SCAN's least direct gap, at Γ, is forbidden or nearly so: its Kane energy 2|p|²/m is under 0.01 eV. The first transition at that point whose mean Kane energy is 1 eV or more lies 1.77 eV higher.", "Some polarisation reaches 1 per μm at 5.13 eV, and at 6.72 eV all of them do, a spread of 1.59 eV. By axis, it is first reached at 5.13 eV across c and 6.72 eV along c.", "Up to 12 eV, the mean ε₂, smoothed by 0.1 eV, has 5 peaks, of which the lowest in energy and the most prominent are 0.55 at 6.8 eV, 1.2 at 8.5 eV, 1.2 at 9.1 eV and 1.4 at 10.2 eV."]}, "run_times": {"this_property": ["HSE06 single point with band energies (8 atoms, 75 k-points, bands at 3 k-points): 12 s on 16 vCPUs (AMD EPYC).", "r²SCAN single point with independent-particle optics (8 atoms, 147 k-points, 66 bands, k·p interpolation between the k-points): 23 s on 4 vCPUs (Intel Xeon).", "r²SCAN single point with independent-particle optics (8 atoms, 147 k-points, 1 k-point for the optics, 15 empty bands): 8 s on 4 vCPUs (Intel Xeon).", "Together these used 5.3 vCPU-minutes."]}}